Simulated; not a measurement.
{"property": "capture of carriers at a defect's level", "host": "4H-SiC", "formula": "SiC", "space_group": "P6_3mc", "defect": "vanadium (V, which isn't a vacancy) on a site of Si", "symbol": "V_Si", "level": "(+1/0)", "lies_on": "the quasi-cubic site of Si", "series": ["Capture at the levels of V_Si in 4H-SiC", "Capture at the (+1/0) level of V_Si in 4H-SiC, alone and with a neighbouring defect", "Capture at the (+1/0) level of defects on a site of Si in 4H-SiC", "Capture at the (+1/0) level of V on a group-IV site, in several hosts"], "method": "Every value is calculated by DFT, and not measured, in our plane-wave PAW DFT code. Each is under its method's name: the screened hybrid HSE06; DD-r²SCAN, which is r²SCAN with a share of 1/ε∞ = 0.151 of unscreened exact exchange; the middle-range hybrid HISS; or plain r²SCAN, whose gap is too narrow. The cell has 160 sites, on r²SCAN's lattice, with a shifted 2×2×2 k-mesh and smooth cutoffs centred on 390 eV (HSE06, DD-r²SCAN, HISS and r²SCAN). Each charge's start came from a search of many sites, shapes and spins in r²SCAN and HSE06, on an earlier build. HSE06 relaxed those starts. To find two states that a downhill path joins, one charge's structure is then given the other charge and relaxed. Each method relaxed both states at those spins, and followed each along the line through the minima, with closed shells kept unpolarised. Lower electronic states were searched for at both minima's structures, and not at the other points. The points take a looser SCF tolerance than the default, which moved a test's energy by under 0.2 meV. Where the carrier leaves its orbital on the defect, the difference of the two curves is extended as a straight line. Levels have Kumagai and Oba's correction (Phys. Rev. B 89, 195205), and count from that method's own band edges. The ions beyond the cell are added, as a second vibration that a point charge displaces, to the relaxation energies, Huang–Rhys factors, light, barriers and cross-sections. Cross-sections follow Alkauskas, Yan and Van de Walle (Phys. Rev. B 90, 075202), on each method's anharmonic curves. All take HSE06's electron–phonon coupling with the bands within 26 meV of the edge, uncorrected for the cell's charge, and a point charge's Sommerfeld factor at HSE06's harmonic mean mass. That analysis is by our own code. There is no spin–orbit coupling, dispersion term, vibrational entropy or narrowing of the gap by vibrations.", "lab_check": {"result": "This kind missed most of the marks that were set before it was compared with measurements. Only its levels passed. The figures are HSE06's, mostly for Si, Ge and GaN, and no gate oxide or silicon nitride was checked.", "levels": "Passed in HSE06 and DD-r²SCAN, and missed in the other two. 55 of 57 were found, and missed by 0.13 eV on average (10% of the gap), and by up to 0.67. DD-r²SCAN's missed by 0.13, HISS's by 0.18 and r²SCAN's by 0.28. Differences within a host missed by 0.14 eV, which is 90% of their mean size, though those over 0.2 eV had the right sign in 93% of pairs. The only three in oxides (Ga₂O₃ and ZnO) were all about 0.4 eV too shallow (34 to 71% of their depth). HSE06's gaps of GaN and AlN are 8% too narrow, and the other hybrids' 5 to 16% too wide. Oxides' gaps may be further off.", "relaxation_energies": "Missed. 20 were too large by 0.17 eV on average (53% of the measured mean), as an offset and not a factor, and the other hybrids' were larger still. In GaN about 0.07 eV of that comes from how the measured ones are defined. Changes within a host were good to 28%, and those over 0.1 eV had the right sign in 96% of pairs. Ten phonon energies were 37% too low, largely as they leave out the ions beyond the cell.", "light": "Missed. All 16 energies were too low, by 0.45 eV on average (17%; DD-r²SCAN's missed by 12% and HISS's by 11%) and by up to 1.3 in ZnO, though changes over 0.2 eV within a host all had the right sign. Ten widths in GaN were within 11% on average, but their order was unreliable.", "cross_sections": "Missed badly. 30 of 44 got a value. The 16 that release under three times their relaxation energy were off by a median factor of 10, and by up to 10⁵. The other 14 were off by a median factor of about 6,000, and by up to 10¹⁰ or more, nearly all too low, as were all 7 at attractive centres.", "barriers": "Missed. The cross-sections' own had a value for only 11, which missed by 0.02 eV on average, or as much as their size. Of the 16 classical barriers on the curves, 8 were under 0.1 eV, and the rest were 0.12 to 2.3 eV. So a high barrier or a small cross-section here doesn't show that the real capture is slow."}, "known_error": "A random sample, of 69 levels of 25 defects, was repeated in HSE06 in a cell about twice as large, at one k-point. In gaps over 2 eV the levels moved by 0.3% of the gap on average, the relaxation energies by 1.5% of their mean and the barriers by 5% of theirs. In narrower gaps those were 1.3%, 7% and 27%, the last mostly in a few cases. Cross-sections typically moved under twofold, but at worst by over 10⁵ (in Ge). By the later, fuller set of those repeats, about one in nine distances between the minima, and one in seven Huang–Rhys factors, moved by 10% or more. Searching 26 crossings in all coordinates changed their barriers by about 20% of their mean, and lowered 5 by over 0.1 eV. In a small cell, VASP's HSE06 repeated 172 sums of the two relaxation energies to 0.3% of their mean in the wider gaps, and to 0.5% in the narrower. In one more it ended in another electronic state, and was 55% higher. A barrier that rests on an extended curve is rough. Searching 61 defects again, with three times the random moves, found a lower state at 7 of their 183 stable charges (4%).", "definitions": "Q is the mass-weighted distance along the straight line from the higher charge's minimum (x = 0) to the lower's (x = 1). A charge's relaxation energy is its energy at the other's structure above its own minimum. Its phonon energy is from the cell's curvature along Q about that minimum, and its Huang–Rhys factor counts the phonons in its relaxation. A barrier on the curves is the least classical energy at which the two states meet, with the carrier at its band's edge. Tunnelling or a crossing off the line can make a real activation energy far lower, and a repulsive centre's field adds to it. Marcus's is (released − λ)²/4λ, for the mean relaxation energy λ, where the two are within twofold. A capture is inverted if it releases more than the final charge's relaxation energy. Light's energies are vertical ones, between the level and that band's edge. They're given where they lie in the gap and both charges keep the carrier on the defect, and don't show that it glows. A width is at half height, for a Gaussian. It takes one vibration along the line for all those in the cell, and so is narrower than they would give wherever soft and stiff ones both take part. A cross-section is for direct capture by many phonons alone, into one final structure, and is the coefficient over √(3kT/m), with the density-of-states mass. It leaves out capture through excited or hydrogen-like states, other vibrations, Auger capture and light, so a real one can be far larger. The carrier is taken to be in its band, though many oxides trap holes by themselves. A host's atom between the sites, with an empty site beside it, has sometimes just swung aside by about 1 Å, with its bonds whole. A small v is a vacancy.", "band_gap_eV": {"HSE06": 3.14, "DD-r²SCAN": 3.5, "HISS": 3.68, "r²SCAN": 2.61}, "level_above_valence_band_eV": {"HSE06": 1.06, "DD-r²SCAN": 1.2, "HISS": 1.0, "r²SCAN": 0.98}, "distance_between_the_minima_u½Å": {"HSE06": 0.6, "DD-r²SCAN": 0.6, "HISS": 0.63, "r²SCAN": 0.57}, "longest_move_of_an_atom_Å": {"HSE06": 0.06, "DD-r²SCAN": 0.06, "HISS": 0.06, "r²SCAN": 0.05}, "part_of_each_relaxation_energy_from_ions_beyond_the_cell_eV": 0.09, "states": [{"charge": 1, "net_spin_μB": 0, "structure_in_HSE06": "One V lies on a 4-fold site of Si, with 4 C at 1.91 to 1.92 Å.", "relaxation_energy_eV": {"HSE06": 0.36, "DD-r²SCAN": 0.36, "HISS": 0.39, "r²SCAN": 0.32}, "phonon_energy_meV": {"HSE06": 80, "DD-r²SCAN": 80, "HISS": 82, "r²SCAN": 78}, "Huang_Rhys_factor": {"HSE06": 4.1, "DD-r²SCAN": 4.1, "HISS": 4.4, "r²SCAN": 3.7}}, {"charge": 0, "net_spin_μB": 1, "structure_in_HSE06": "One V lies on a 4-fold site of Si, with 4 C at 1.95 to 1.99 Å.", "relaxation_energy_eV": {"HSE06": 0.36, "DD-r²SCAN": 0.36, "HISS": 0.4, "r²SCAN": 0.32}, "phonon_energy_meV": {"HSE06": 79, "DD-r²SCAN": 79, "HISS": 81, "r²SCAN": 77}, "Huang_Rhys_factor": {"HSE06": 4.2, "DD-r²SCAN": 4.2, "HISS": 4.6, "r²SCAN": 3.7}}], "electron_capture": {"reaction": "V_Si(+1) + e⁻ → V_Si(0)", "centre": "attractive", "energy_released_eV": {"HSE06": 2.08, "DD-r²SCAN": 2.3, "HISS": 2.68, "r²SCAN": 1.63}, "barrier_rests_on_an_extended_curve_in": "HSE06, DD-r²SCAN and HISS", "barrier_on_the_curves_eV": {"DD-r²SCAN": "over 2.5", "HISS": "over 2.5"}, "Marcus's_barrier_eV": {"HSE06": 2.06, "DD-r²SCAN": "over 2.5", "HISS": "over 2.5", "r²SCAN": 1.34}, "emitted_light_eV": {"HSE06": 1.72, "DD-r²SCAN": 1.94, "HISS": 2.27, "r²SCAN": 1.31}, "its_width_at_0_K_eV": {"HSE06": 0.43, "DD-r²SCAN": 0.43, "HISS": 0.45, "r²SCAN": 0.4}, "absorbed_light_that_frees_the_carrier_eV": {"HSE06": 2.44, "DD-r²SCAN": 2.66, "HISS": 3.07, "r²SCAN": 1.94}, "doubts_on_the_cross_section": "In HSE06 the capture releases over three times its relaxation energy, where one vibration gives far too little, and other routes usually take over. An attractive centre often captures much faster through its hydrogen-like states.", "direct_multiphonon_cross_section_at_300_K_cm²": {"HSE06": 3e-23, "DD-r²SCAN": "under 1e-24", "HISS": "under 1e-24", "r²SCAN": 9.1e-21}, "in_HSE06": {"coupling_eV_per_u½Å": 0.027, "coupling_taken_at": "V_Si(0)", "Sommerfeld_factor_at_300_K": 9.5, "coefficient_at_300_K_cm³_per_s": 5.9e-16, "cross_section_cm²": {"150 K": 3.8e-23, "450 K": 5.6e-23}, "its_activation_energy_near_300_K_eV": 0.02}}, "hole_capture": {"reaction": "V_Si(0) + h⁺ → V_Si(+1)", "centre": "neutral", "energy_released_eV": {"HSE06": 1.06, "DD-r²SCAN": 1.2, "HISS": 1.0, "r²SCAN": 0.98}, "Marcus's_barrier_eV": {"HSE06": 0.34, "DD-r²SCAN": 0.49, "HISS": 0.23, "r²SCAN": 0.35}, "emitted_light_eV": {"HSE06": 0.7, "DD-r²SCAN": 0.84, "HISS": 0.61, "r²SCAN": 0.66}, "its_width_at_0_K_eV": {"HSE06": 0.42, "DD-r²SCAN": 0.42, "HISS": 0.43, "r²SCAN": 0.39}, "absorbed_light_that_frees_the_carrier_eV": {"HSE06": 1.42, "DD-r²SCAN": 1.56, "HISS": 1.41, "r²SCAN": 1.3}, "direct_multiphonon_cross_section_at_300_K_cm²": {"HSE06": 1e-18, "DD-r²SCAN": 2.1e-19, "HISS": 3.5e-18, "r²SCAN": 1.1e-18}, "its_range_among_the_hybrids_in_decades": 1.2, "in_HSE06": {"coupling_eV_per_u½Å": 0.0072, "coupling_taken_at": "V_Si(+1)", "Sommerfeld_factor_at_300_K": 1.0, "coefficient_at_300_K_cm³_per_s": 9.3e-12, "cross_section_cm²": {"150 K": 1.2e-18, "450 K": 1.2e-18}, "its_activation_energy_near_300_K_eV": 0.0}}, "agreement_between_methods": {"the_level_lies": {"in the gap's lower half": "HSE06, DD-r²SCAN, HISS and r²SCAN"}, "the_lower_barrier_on_the_curves_is": {"the hole's": "HSE06, DD-r²SCAN, HISS and r²SCAN"}, "the_electron's_capture_is": {"inverted": "HSE06, DD-r²SCAN, HISS and r²SCAN"}, "the_hole's_capture_is": {"inverted": "HSE06, DD-r²SCAN, HISS and r²SCAN"}, "range_of_λ_among_the_hybrids_as_percent_of_its_mean": 10}, "atoms_in_HSE06": {"orbital_that_takes_the_carrier": "By Löwdin's projections at x = 0.5 and one k-point, which can make like atoms differ, it has 81% on V1 (mostly d), and 1% on the half of the atoms that is furthest from the defect.", "bonds_and_near_distances_that_change_most_Å_from_+1_to_0": ["C4–V1 1.922 → 1.986", "C1–V1 1.910 → 1.963", "C3–V1 1.910 → 1.962", "C2–V1 1.910 → 1.954", "C4–Si2 1.911 → 1.873", "Si1–C3 1.911 → 1.873"], "columns": "atom | place at x = 0, in Å from the defect's middle | move to x = 1, in Å | moments at x = 0 and 1, in μB | Bader charges likewise", "nearest_atoms": ["V1 | 0.00 0.00 0.00 | 0.00 0.01 -0.01 | 0.00 0.95 | 1.75 1.68", "C1 | -1.57 -0.91 -0.60 | -0.04 -0.04 -0.03 | 0.00 0.00 | -2.43 -2.57", "C2 | 0.00 1.81 -0.60 | 0.00 0.06 0.00 | 0.00 -0.01 | -2.43 -2.57", "C3 | 1.57 -0.91 -0.60 | 0.03 -0.04 -0.03 | 0.00 0.00 | -2.43 -2.57", "C4 | 0.00 0.00 1.92 | 0.00 0.02 0.05 | 0.00 0.00 | -2.43 -2.58", "Si1 | 1.55 -0.89 -2.51 | 0.01 -0.01 0.01 | 0.00 0.01 | 2.85 2.86", "Si2 | -1.56 0.90 2.56 | 0.01 -0.01 0.01 | 0.00 0.01 | 2.85 2.85"]}, "curves_in_HSE06": {"columns": "x | Q in u½Å | the cell's energy in eV above its own minimum, of V_Si(+1) | of V_Si(0). Brackets mark a point that the curve leaves out, as one charge's electrons are changing their state there or before it, and a dash one that wasn't obtained.", "points": ["-2.95 | -1.76 | 2.611 | –", "-2.19 | -1.31 | 1.409 | –", "-1.46 | -0.87 | 0.608 | (1.635)", "-0.72 | -0.43 | 0.144 | 0.815", "0.00 | 0.00 | 0.000 | 0.273", "0.25 | 0.15 | 0.017 | 0.153", "0.50 | 0.30 | 0.068 | 0.068", "0.75 | 0.45 | 0.151 | 0.017", "1.00 | 0.60 | 0.267 | 0.000", "1.72 | 1.03 | 0.773 | 0.138", "2.50 | 1.50 | 1.606 | 0.596", "3.31 | 1.98 | 2.759 | 1.395", "4.17 | 2.50 | 4.290 | 2.594"]}, "host_crystal": {"primitive_cell_Å": ["3.0779 0.0000 0.0000", "-1.5390 2.6655 0.0000", "0.0000 0.0000 10.0772"], "supercell_matrix": [[0, 4, 0], [2, -1, -1], [-5, -2, 0]], "nearest_image_Å": 12.3, "means_over_directions_in_r²SCAN": {"optical_permittivity": 6.64, "static_permittivity": 10.0, "mean_longitudinal_optical_phonon_meV": 121}, "masses_of_one_band_and_valley_in_HSE06": {"electron": {"density_of_states": 0.35, "harmonic_mean": 0.34}, "hole": {"density_of_states": 1.6, "harmonic_mean": 0.68}}}, "run_times": ["HSE06 relaxation and search for lower electronic states in our DFT code, 3 runs (160 atoms): 24 to 34 s each on one H200.", "HSE06 in our DFT code: both charges' relaxations, the points of both curves, and the searches for lower electronic states (160 atoms): 212 s on one H200.", "HSE06 relaxation of the perfect supercell, and band edges in the primitive cell, in our DFT code (160 atoms): 12 s on one H200.", "HSE06 electron–phonon couplings with the band edges in our DFT code (160 atoms): 124 s on one H100.", "DD-r²SCAN in our DFT code: both charges' relaxations, the points of both curves, and the searches for lower electronic states (160 atoms): 278 s on one H200.", "DD-r²SCAN relaxation of the perfect supercell, and band edges in the primitive cell, in our DFT code (160 atoms): 15 s on one H100.", "HISS in our DFT code: both charges' relaxations, the points of both curves, and the searches for lower electronic states (160 atoms): 240 s on one H200.", "HISS relaxation of the perfect supercell, and band edges in the primitive cell, in our DFT code (160 atoms): 33 s on one H200.", "r²SCAN in our DFT code: both charges' relaxations, the points of both curves, and the searches for lower electronic states (160 atoms): 661 s on 32 vCPUs (AMD EPYC).", "r²SCAN relaxation of the perfect supercell, and band edges in the primitive cell, in our DFT code (160 atoms): 17 s on 32 vCPUs (AMD EPYC)."]}